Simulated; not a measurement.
{"formula": "Na3ScNp2S6", "space_group": "C2/m", "property": "refractive index and optical absorption", "method": {"name": "r²SCAN by independent particles, moved to HSE06's gap, without excitons, local fields, phonons or spin–orbit coupling", "program": "dft", "known_error": "In our test on PbTe, whose gap spin–orbit coupling nearly closes, this method falsely made it a solar cell of 28% efficiency."}, "notes": ["Spin–orbit coupling, which is left out, splits a partly filled f shell, and may change the gap and this spectrum markedly.", "The onsets share the error of HSE06's gap. We have no test on such magnets, and in our tests on four magnetic dioxides of actinides HSE06 missed the measured gap by 0.3 eV on average.", "Coordinates of k are in the reciprocal axes of the conventional cell.", "The remaining notes are on the crystal's structure and ground state.", "A partly filled 5f shell has several states in r²SCAN, and a calculation can end in one that is up to 0.1 eV per atom above the lowest, with another gap and another ranking of the magnetic orders.", "The ground state's moments on neptunium are the spins alone, without the orbital moments that spin–orbit coupling brings. The real moments on neptunium, and their order, may be quite different, or they may vanish.", "r²SCAN puts the filled 5f levels of neptunium too high and the empty ones too low, so the real gap may be much wider than r²SCAN's.", "With spin–orbit coupling a gap in r²SCAN is usually too narrow, so it needn't be nearer the real one than the gap without.", "r²SCAN can choose the wrong magnetic order, or give one to a crystal that really has none."], "caution": "Some of these results are doubtful; see the notes after them.", "values": {"refractive_index_at_long_wavelengths": 2.53, "electronic_permittivity": 6.42, "refractive_index_at_589_nm": 2.7, "refractive_index_at_589_nm_by_polarisation": {"perpendicular to the ab plane": 2.34, "along a": 2.92, "along b": 2.91}, "birefringence_at_long_wavelengths": 0.512, "birefringence_at_589_nm": 0.584, "abbe_number": null, "onset_of_direct_absorption_at_1_per_μm_eV": 1.66, "onset_above_band_gap_eV": 0.34, "onset_of_direct_absorption_at_10_per_μm_eV": 1.8, "direct_absorption_at_589_nm_per_μm": 19, "efficiency_of_an_ideal_solar_cell_0.5_μm_thick_by_direct_absorption_percent": 22.0}, "structure": {"cell": {"a": 6.915, "b": 11.983, "c": 6.988, "beta": 109.32}, "sites": [["Na", "2a", 0, 0, 0], ["Na", "4g", 0, 0.3334, 0], ["Sc", "2d", 0, 0.5, 0.5], ["Np", "4h", 0, 0.1667, 0.5], ["S", "4i", 0.2605, 0, 0.725], ["S", "8j", 0.2335, 0.3424, 0.7275]], "relaxed_in": "r²SCAN", "starting_structure": "a calculated one from the Alexandria database"}, "ground_state": {"method": "r²SCAN", "program": "dft", "energy_above_hull_meV_per_atom": 13, "magnetic_order": "ferromagnetic", "kind_of_order_is_decided_in_this_method": false}, "notes_on_the_results": {"notes": ["Spin–orbit coupling takes much of r²SCAN's gap, so this spectrum, which lacks it, may be far from the real one.", "Every transition is moved up by 0.88 eV, which makes the least direct gap 1.66 eV, as in HSE06. The band gap in HSE06 is 1.31 eV, and without phonons nothing is absorbed between the two.", "The transition across r²SCAN's least direct gap, at the zone-boundary point k = (0, 1, 0), is weak: its Kane energy 2|p|²/m is 0.85 eV, as a mean over polarisations. The first transition at that point whose mean Kane energy is 1 eV or more lies 2.55 eV higher.", "Some polarisation reaches 1 per μm at 1.66 eV, and at 2.14 eV all of them do, a spread of 0.48 eV. The first polarisation lies along b and the last perpendicular to the ab plane, 90° apart.", "Up to 9 eV, the mean ε₂, smoothed by 0.1 eV, has 6 peaks, of which the lowest in energy and the most prominent are 5.4 at 2.4 eV, 6.5 at 4.7 eV, 5.6 at 5.7 eV and 5.6 at 6.6 eV.", "Light of 589 nm lies above the direct gap, so the index there is the real part of a complex one, which we haven't tested and which can change fast with the wavelength. The mean index doesn't rise from 656 nm to 486, where it is 3.08 and 2.06, so it has no Abbe number.", "Sunlight (AM1.5G) offers 35.5 mA/cm² above the band gap of 1.31 eV, of which a film 500 nm thick on a mirror, with no reflection at its front, absorbs 23.7 by direct transitions. With only the radiative loss of a perfect absorber with that gap, a film's efficiency would be 22.0%. With so indirect a gap a real film also absorbs with a phonon's help, as silicon does, and could be far more efficient. That is as uncertain as the absorption near the edge.", "The shift exceeds the gap that it corrects, so the strength of the absorption near the edge is uncertain. Where that absorption is strong, the index is uncertain too, even at long wavelengths. In a magnet one shift for all transitions is crude, and those within an ion's own shell, which colour many such crystals, are missing. With Np, spin–orbit coupling could lower the edge by anything from almost nothing to about 1.2 eV, and no value from this spectrum is corrected for that. If p, d or f levels of Np form a band edge, spin–orbit coupling mixes them, which can brighten a weak or forbidden transition, though not one that parity forbids, and can shrink the spread between polarisations. r²SCAN misplaces the f levels of Np, so the transitions from or to them are unreliable.", "The remaining notes are on the crystal's structure and ground state.", "The magnetic order is undecided, since the lowest states are too close to rank with confidence.", "The gap depends on the order: in r²SCAN and on the same k-points, another state, with opposed spins and no net moment, has a gap that is 0.13 eV wider."]}, "run_times": {"this_property": ["HSE06 single point with band energies, 2 runs (12 atoms, 3×3×3 k-mesh, bands at 9 k-points, spin-polarised): 3.7 to 4.2 min each on 16 vCPUs.", "PBEsol+U single point, 3 runs (12 atoms, 12 k-points, spin-polarised): 13 s to 1.9 min each on 4 vCPUs (Intel Xeon), summing to 2.7 min.", "PBEsol+U search for the lowest filling of the orbitals (12 atoms, 12 k-points, spin-polarised, light settings): 60 s on 4 vCPUs (Intel Xeon).", "r²SCAN single point with independent-particle optics, 2 runs (12 atoms, 160 k-points, spin-polarised): 6.3 min (1 k-point for the optics, 47 empty bands) and 12 min (81 empty bands, k·p interpolation between the k-points) on 16 vCPUs (Intel Xeon).", "Together these used 7.3 vCPU-hours."]}}